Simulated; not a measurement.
{"formula": "ZrO2", "space_group": "P4_2/nmc", "property": "point defect", "of": {"defect": "interstitial Pd"}, "method": {"name": "r²SCAN supercell at one k-point, searched from several starting structures in PBEsol, relaxed in VASP, given its energies by single points in our DFT code, corrected for its size, and set against HSE06's band edges, with VASP's changes of energy in a larger supercell of 144 atoms", "program": "VASP 6.6.1 for the supercells' structures, with our DFT code for their energies, our DFT code for the band edges and the permittivity, and pydefect 0.10.1 for the correction", "known_error": "Twenty-nine levels of Ti to Cu, nearly all in tetrahedral semiconductors, were 0.2 eV from measured ones on average, but both in gaps of over 3.5 eV were 0.8 too high; formation energies were 0.5 eV off for Schottky and Frenkel pairs, nearly all in halides, and a like calculation of neutral oxygen vacancies was 0.8 eV off; those tests had no larger supercell and no 4d or 5d guest. All those tests but the oxygen vacancies' had VASP's energies for the supercells, and not our DFT code's. The cells weren't relaxed again in our DFT code, which would usually change the energies only slightly. A capture's relaxation and emission peak are more sensitive to that."}, "notes": ["Charges from +4 to 0 were calculated, in a supercell of 60 atoms whose images lie 9.6 Å apart. There, at one mean-value k-point, away from Γ, VASP relaxed twelve defect structures with PBEsol, and then, with r²SCAN, the best at each charge that the defect held. A relaxation stops, often at its first step in the second functional, once it is predicted to gain under 4 meV more in the first or 8 meV in the second, and that gain is counted. One that runs out of steps may have up to 50 meV left. The size correction (after Kumagai and Oba) uses a static permittivity of 18 to 75 by axis.", "The remaining notes are on the crystal's structure and ground state.", "The gap in r²SCAN is typically 20 to 30% too narrow, by our tests."], "caution": "Some of these results are doubtful; see the notes after them.", "values": {"host_band_gap_eV": 5.71, "stable_charges": [4, 2, 1, 0], "further_charges_may_be_stable": true, "transition_levels": [{"charges": "+4/+2", "above_valence_band_eV": 2.14, "below_conduction_band_eV": 3.57}, {"charges": "+2/+1", "above_valence_band_eV": 2.99, "below_conduction_band_eV": 2.71}, {"charges": "+1/0", "above_valence_band_eV": 3.19, "below_conduction_band_eV": 2.51}], "formation_energy_with_fermi_level_at_valence_band_top_eV": {"+4": -5.11, "+3": -2.88, "+2": -0.83, "+1": 2.16, "0": 5.36}, "formation_energy_with_fermi_level_in_mid_gap_eV": 4.88, "growth_for_these_energies": {"favours_the_defect": "most", "chemical_potentials_from_elements_at_0_K_eV": {"Pd": 0.0}, "in_equilibrium_with": ["elemental Pd"]}, "unpaired_electrons": {"+4": 0, "+2": 0, "+1": 1, "0": 0}}, "structure": {"origin_choice": 2, "cell": {"a": 3.601, "c": 5.228}, "sites": [["Zr", "2a", 0.75, 0.25, 0.75], ["O", "4d", 0.25, 0.25, 0.0532]], "relaxed_in": "r²SCAN", "starting_structure": "a calculated one from the Materials Project"}, "ground_state": {"method": "r²SCAN", "program": "our DFT code", "energy_above_hull_meV_per_atom": 27, "magnetic_order": "none"}, "notes_on_the_results": {"notes": ["Aligned by the mean electrostatic potential, HSE06's valence-band top lies 0.73 eV below r²SCAN's, and its conduction-band bottom 0.39 eV above r²SCAN's, whose gap is 4.59 eV with the supercell's settings. Unless it is said below, a deep level stays put while those edges move, so its depth changes by that edge's shift.", "The formation energies and levels are from single points in our DFT code with r²SCAN, at the same k-point, on the structures that VASP relaxed: the perfect cell's and the defect's at charges of +4, +3, +2, +1 and 0. The elements' energies are our DFT code's too, as the chemical potentials are. The structures, the spins, the orbitals that decide which states count, the changes in the larger supercell and the relaxation that follows a capture are VASP's. So are r²SCAN's own gap and band edges above, and the energy by which the perfect crystal traps a carrier, which therefore compares only roughly with the energies here.", "With r²SCAN, VASP also relaxed the states that are stable or nearly so in a larger supercell, of 144 atoms whose images lie 12.7 Å apart, and corrected them likewise. That changed their energies by −0.65 eV at +4, −0.45 eV at +3, −0.38 eV at +2, −0.08 eV at +1 and −0.01 eV at 0. The results include those changes, while the structures, the relaxation that follows a capture and any other state's energy are the first cell's. Counting from the valence-band top, the first cell alone gave (+4/+2) at 2.00 eV; (+2/+1) at 2.70 eV; (+1/0) at 3.12 eV. A still larger cell might move (+4/+2), (+2/+1) and the formation energy by up to as much again, either way.", "The level (+4/+2) takes more than one electron at once, but there the charge +3 lies 0.09 eV higher, so near that a negative U isn't shown.", "At a charge of +2, it has 5 O at 1.97 to 2.36 Å. At a charge of +1, with one unpaired electron and 61% of the atoms' spin on one Pd, it has 6 O at 2.12 to 2.50 Å. At a charge of +4, it has 6 O at 1.98 Å. At a charge of 0, it has 8 O at 2.22 to 2.53 Å and 2 Zr at 2.56 to 2.64 Å.", "No figures are given for its capture of a hole at a charge of +1, since the larger supercell changed the energies of the two charges very unequally, but the atoms' relaxation between them was calculated only in the smaller one.", "Where Pd has a partly filled d or f shell, its levels are less sure, since r²SCAN misplaces such a shell. No run was made at a negative charge, since the search stops where PBEsol shows no level of the defect's own for more electrons, so such a state isn't ruled out.", "With the Fermi level less than 1.28 eV above the valence-band top its energy is below zero, so it would form until it had pushed the Fermi level back.", "The size correction reaches 2.1 eV in the first supercell, so the energy at a charge of +4 is less sure. The charge +1 is stable by only 0.10 eV, which is within this method's error, so it may not be stable at all. No charge more positive than +4 was calculated, though it may reach one, so a level may be missing, and the formation energy too high. Each charge's spin was chosen at a k-point that splits degenerate levels, and in PBEsol unless another came close there, so a higher one may be the true one. Only its likeliest places were calculated, so a lower one may have been missed. Only the nearest neighbours are listed, so longer bonds may be left out. HSE06 often makes so wide a gap too narrow, by a few tenths of an eV or, in the widest, by over 2 eV, so levels may lie further from one edge or both than is given, and one just inside the true gap may be missed. The edges' error also passes into the formation energies of charged states, and of those with a shallow or localised carrier.", "The functionals r²SCAN, HSE06 and DD-RSH-CAM agree that this defect can turn positive (a donor level), and that it is stable at a charge of +4, +2, +1 and 0. A level counts here however deep it is, and needn't dope the crystal. Further charges may be stable in each. Of the levels that can be compared, (+1/0) differs most: r²SCAN, HSE06 and DD-RSH-CAM put it 56%, 57% and 59% of the way up their gaps, and differ by 3% of the gap. These results aren't independent: each hybrid starts from r²SCAN's structures and spins and tries no other charge, and r²SCAN takes HSE06's band edges. The programs differ too, since r²SCAN's energies are our DFT code's and a hybrid's are VASP's, which can account for part of any disagreement. In r²SCAN, the two programs put this defect's levels up to 0.03 eV apart, or 0.5% of the gap.", "The remaining notes are on the crystal's structure and ground state.", "The crystal lies 27 meV per atom above another structure of this formula, a measured one (COD 2300296) in space group P2_1/c."]}, "run_times": {"this_property": ["Our DFT code, r²SCAN single point, 7 runs: from 6 s (6 atoms, 150 k-points) to 32 s (61 atoms, 1 k-point, spin-polarised, charged cell) on 4 vCPUs (Intel Xeon), summing to 2.0 min.", "Our DFT code, HSE06 single point with band energies (6 atoms, 72 k-points, bands at 4 k-points): 11 s on 16 vCPUs (AMD EPYC).", "Our DFT code, r²SCAN single point with band energies (6 atoms, 256 k-points, bands at 4 k-points): 9 s on 4 vCPUs (Intel Xeon).", "Our DFT code, r²SCAN DFPT Γ-point phonons, permittivity and Born charges with their ground state (6 atoms, 150 k-points, further k-points of its own for the field's response): 19 s on 4 vCPUs (AMD EPYC).", "pydefect, finite-size charge corrections, 20 runs: 2 to 3 s each on 4 vCPUs, summing to 52 s.", "Its runs, timed or not, include those on the perfect crystal, and any on an element, but not those behind its hull of competing phases."]}}